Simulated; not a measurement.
{"formula": "BiCoSeO6", "space_group": "P-31c", "property": "electric field gradients and quadrupole couplings", "method": {"name": "r²SCAN+U (U = 2.3 eV on Co)", "program": "dft", "known_error": "In our tests on 74 crystals, none a known magnet or with a U, 83 quadrupole couplings lay typically 10% from the measured ones, but small ones can be far off, and in four salts with nearly degenerate d orbitals Fe's Mössbauer splittings were mostly 1.6 to 3 times too large."}, "notes": ["The gradients are for atoms at rest. Vzz is the tensor's principal value of largest size. A coupling is the size of eQVzz/h, for the isotope's tabulated quadrupole moment Q (Stone, IAEA, INDC(NDS)-0833, 2021, and for Bi arXiv:2503.19488). The gradients are calculated with harder PAW data than usual, which can change the gradients at elements other than Bi by about a tenth.", "Spin–orbit coupling is left out, which can move the gradients at and beside Bi. In our tests it moved some heavy elements' by next to nothing, and Bi's in Bi₂Se₃ by over half.", "The remaining notes are on the crystal's structure and ground state.", "In a compound of low-spin Fe, Co or Ni without moments, the gap in r²SCAN+U can be too wide as well as too narrow.", "With spin–orbit coupling a gap in r²SCAN+U is usually too narrow, so it needn't be nearer the real one than the gap without."], "caution": "Some of these results are doubtful; see the notes after them.", "values": {"sites": {"Bi": {"Vzz_1e21_V_per_m2": -18.5, "asymmetry": 0.0, "Vzz_axis": "along c", "isotope": "209Bi", "quadrupole_coupling_size_MHz": 188, "highest_NQR_line_MHz": 31.4}, "Co": {"Vzz_1e21_V_per_m2": 0.058, "asymmetry": 0.0, "isotope": "59Co", "quadrupole_coupling_size_MHz": 0.586, "highest_NQR_line_MHz": 0.126}, "Se": {"Vzz_1e21_V_per_m2": 2.61, "asymmetry": 0.0}, "O": {"Vzz_1e21_V_per_m2": 13.1, "asymmetry": 1.0, "isotope": "17O", "quadrupole_coupling_size_MHz": 8.1, "highest_NQR_line_MHz": 2.14}}}, "structure": {"cell": {"a": 4.902, "c": 10.017}, "sites": [["Bi", "2b", 0, 0, 0], ["Co", "2c", "1/3", "2/3", 0.25], ["Se", "2d", "2/3", "1/3", 0.25], ["O", "12i", 0.0131, 0.3821, 0.6477]], "relaxed_in": "r²SCAN+U (U = 2.3 eV on Co)", "starting_structure": "a guess, made by putting other elements into another crystal's structure, and relaxing or resizing it with learned potentials"}, "ground_state": {"method": "r²SCAN+U", "program": "dft", "energy_above_hull_meV_per_atom": 38, "magnetic_order": "none"}, "notes_on_the_results": {"notes": ["By Löwdin's projections, Bi's p orbital along the axis of Vzz holds 0.51 electrons, and the two across it 0.45 each on average. These counts move charge from anions to cations, so they compare only between sites with like neighbours, and to about 0.03 electron. In our tests an imbalance of under 0.2 electron followed the gradient poorly.", "Where the asymmetry is near 1, Vzz's sign and axis say little."]}, "run_times": {"this_property": ["r²SCAN+U single point with electric field gradients (18 atoms, 256 k-points, 800 eV cutoff): 41 s on 4 vCPUs (AMD EPYC).", "r²SCAN+U single point (18 atoms, 256 k-points): 28 s on 4 vCPUs (AMD EPYC).", "Together these used 4.6 vCPU-minutes."]}}